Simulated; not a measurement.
{"formula": "AgMo3O6(PO4)2", "space_group": "P2_1/m", "property": "a calculation that gave no result", "of": {"calculation": "the phonons' Boltzmann equation", "settings": {"functional": "r2SCAN+U", "temperature": 300, "grain": 100}}, "method": {"name": "the phonons' Boltzmann equation, for the crystal as relaxed in r²SCAN+U (U = 2.7 eV on Mo)", "program": "dft"}, "notes": ["The remaining notes are on the crystal's structure and ground state.", "The gap in r²SCAN+U may be too narrow, but a U on Mo or W can also open a gap in a crystal that is really a metal.", "r²SCAN+U can choose the wrong magnetic order, or give one to a crystal that really has none.", "A U can give moments to a compound with one d electron that really has none, as it does the metal SrVO₃, and VO₂, whose ions really pair."], "caution": "The crystal's structure or ground state is in some doubt; see the notes after the results.", "structure": {"cell": {"a": 8.147, "b": 6.404, "c": 10.541, "beta": 110.93}, "sites": [["Ag", "2e", -0.016, 0.25, 0.2333], ["Mo", "2e", 0.3292, 0.25, 0.8765], ["Mo", "2e", 0.7485, 0.25, 0.5059], ["Mo", "2e", 0.7647, 0.25, 0.8289], ["P", "2e", 0.3435, 0.25, 0.5607], ["P", "2e", 0.3775, 0.25, 0.1999], ["O", "2e", 0.2747, 0.25, 0.6782], ["O", "2e", 0.4452, 0.25, 0.0814], ["O", "2e", 0.5332, 0.25, 0.3329], ["O", "2e", 0.5443, 0.25, 0.6139], ["O", "2e", 0.5696, 0.25, 0.8836], ["O", "2e", 0.8736, 0.25, 0.7022], ["O", "2e", 0.9026, 0.25, 0.4345], ["O", "2e", 0.9369, 0.25, 0.9756], ["O", "4f", 0.2079, 0.0307, 0.8709], ["O", "4f", 0.2581, 0.06, 0.1906], ["O", "4f", 0.2693, 0.0594, 0.4706]], "relaxed_in": "r²SCAN+U (U = 2.7 eV on Mo)", "starting_structure": "a measured one from the Crystallography Open Database"}, "ground_state": {"method": "r²SCAN+U", "program": "dft", "energy_above_hull_meV_per_atom": 4, "magnetic_order": "ferromagnetic", "kind_of_order_is_decided_in_this_method": false}, "notes_on_the_results": {"notes": ["The conductivity isn't settled, since in 4 of the 35 pairs of displaced supercells the electrons settled with other magnetic moments than the crystal's at rest.", "The remaining notes are on the crystal's structure and ground state.", "The magnetic order is undecided, since the lowest states are too close to rank with confidence.", "The gap depends on the order: in r²SCAN+U and on the same k-points, another state, with opposed spins and no net moment, has a gap that is 0.16 eV wider."]}, "run_times": {"this_calculation": ["Drawing of randomly displaced supercells: 6 s on 4 vCPUs (AMD EPYC).", "r²SCAN+U single point, 74 runs (spin-polarised): from 39 s (120 atoms, 4 k-points) to 7.6 min (200 atoms, 12 k-points) on 16 vCPUs (AMD EPYC), summing to 2.5 h.", "Together these used 39 vCPU-hours."]}}